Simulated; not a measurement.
{"series": "recombinative desorption, as the reaction changes (crystal: Si; face: (001)-2×1; cover of the other sites: none; site: neighbouring atoms of two dimers in one row; a guest atom: with one Sn atom as the first atom's partner in its dimer)", "what_changes": "the reaction", "about": "These values are gathered from the members' own records, and the series may have further members that aren't given here. A pair of members is compared in the methods that have both. The methods disagree on it if two put it in opposite orders, each by more than any stated margin, and it's otherwise too close to tell if one is within that margin. Signs are counted likewise. A percentage is null where the mean size is within the margin. Agreement between methods doesn't show that they're right.", "quantities": [{"quantity": "the largest rise on the whole way from the reactants to the products, any desorption included, in eV", "methods_and_checks": ["Plane-wave PAW DFT on slabs in the DFT code, with no zero-point terms. A learned potential proposed the structures, r²SCAN+rVV10 converged them, and any other method is a single point on those. This sort of step missed our check against measurements. Against 6 measured barriers to the desorption of H₂ from Si, Ge and diamond, and of HCl and HBr from Ge, with zero-point terms added and the lowest of our mechanisms for each, r²SCAN+rVV10 was off by 0.33 eV on average (15% of their mean size), and too high in 4. On the same structures the error was 0.34 eV (15%) in HSE06-D3(BJ), 0.43 eV (19%) in rev-vdW-DF2, 0.49 eV (21%) in RPBE. Of 8 differences over 0.3 eV between those cases, r²SCAN+rVV10 had the right sign in 8, and was off by 0.63 eV (39%) on average. Most of the references rest on desorption peaks with an assumed prefactor, and are uncertain by about 15%. The largest misses, on diamond, are each for one mechanism. RPBE has no dispersion term, so can put a state that dispersion binds, as it does a large adsorbed molecule, far too high. The methods' agreement is therefore also counted without it."], "members": [{"member": "Cl* + H* → HCl(g), at neighbouring atoms of two dimers in one row (Si–Cl and Si–H)", "note": "No saddle was found.", "r²SCAN+rVV10": 2.73, "HSE06-D3(BJ)": 2.63, "rev-vdW-DF2": 2.49, "RPBE": 2.12}, {"member": "H* + H* → H₂(g), at neighbouring atoms of two dimers in one row (Si–H and Si–H)", "r²SCAN+rVV10": 2.07, "HSE06-D3(BJ)": 2.01, "rev-vdW-DF2": 1.87, "RPBE": 1.89}], "agreement": {"margin": 0.03, "all methods but RPBE": {"on_each_member's_sign": {"agree": 2, "disagree": 0}, "on_each_pair's_order": {"agree": 1, "disagree": 0}}, "all methods": {"on_each_member's_sign": {"agree": 2, "disagree": 0}, "on_each_pair's_order": {"agree": 1, "disagree": 0}}, "HSE06-D3(BJ) against r²SCAN+rVV10": {"on_each_member's_sign": {"agree": 2, "disagree": 0}, "on_each_pair's_order": {"agree": 1, "disagree": 0}, "mean_difference": -0.08, "mean_absolute_difference_as_percent_of_the_mean_size": 3.3, "mean_absolute_difference_in_changes_between_members_as_percent_of_their_mean_size": 6.1}, "rev-vdW-DF2 against r²SCAN+rVV10": {"on_each_member's_sign": {"agree": 2, "disagree": 0}, "on_each_pair's_order": {"agree": 1, "disagree": 0}, "mean_difference": -0.22, "mean_absolute_difference_as_percent_of_the_mean_size": 9.2, "mean_absolute_difference_in_changes_between_members_as_percent_of_their_mean_size": 6.1}, "RPBE against r²SCAN+rVV10": {"on_each_member's_sign": {"agree": 2, "disagree": 0}, "on_each_pair's_order": {"agree": 1, "disagree": 0}, "mean_difference": -0.395, "mean_absolute_difference_as_percent_of_the_mean_size": 16.5, "mean_absolute_difference_in_changes_between_members_as_percent_of_their_mean_size": 65.2}}}, {"quantity": "the reaction energy, in eV", "methods_and_checks": ["Plane-wave PAW DFT on slabs in the DFT code, with no zero-point terms. A learned potential proposed the structures, r²SCAN+rVV10 converged them, and any other method is a single point on those. This sort of step missed our check against measurements. Against 6 measured barriers to the desorption of H₂ from Si, Ge and diamond, and of HCl and HBr from Ge, with zero-point terms added and the lowest of our mechanisms for each, r²SCAN+rVV10 was off by 0.33 eV on average (15% of their mean size), and too high in 4. On the same structures the error was 0.34 eV (15%) in HSE06-D3(BJ), 0.43 eV (19%) in rev-vdW-DF2, 0.49 eV (21%) in RPBE. Of 8 differences over 0.3 eV between those cases, r²SCAN+rVV10 had the right sign in 8, and was off by 0.63 eV (39%) on average. Most of the references rest on desorption peaks with an assumed prefactor, and are uncertain by about 15%. The largest misses, on diamond, are each for one mechanism. RPBE has no dispersion term, so can put a state that dispersion binds, as it does a large adsorbed molecule, far too high. The methods' agreement is therefore also counted without it."], "members": [{"member": "Cl* + H* → HCl(g), at neighbouring atoms of two dimers in one row (Si–Cl and Si–H)", "r²SCAN+rVV10": 2.73, "HSE06-D3(BJ)": 2.63, "rev-vdW-DF2": 2.49, "RPBE": 2.12}, {"member": "H* + H* → H₂(g), at neighbouring atoms of two dimers in one row (Si–H and Si–H)", "r²SCAN+rVV10": 1.89, "HSE06-D3(BJ)": 1.8, "rev-vdW-DF2": 1.63, "RPBE": 1.47}], "agreement": {"margin": 0.03, "all methods but RPBE": {"on_each_member's_sign": {"agree": 2, "disagree": 0}, "on_each_pair's_order": {"agree": 1, "disagree": 0}}, "all methods": {"on_each_member's_sign": {"agree": 2, "disagree": 0}, "on_each_pair's_order": {"agree": 1, "disagree": 0}}, "HSE06-D3(BJ) against r²SCAN+rVV10": {"on_each_member's_sign": {"agree": 2, "disagree": 0}, "on_each_pair's_order": {"agree": 1, "disagree": 0}, "mean_difference": -0.095, "mean_absolute_difference_as_percent_of_the_mean_size": 4.1, "mean_absolute_difference_in_changes_between_members_as_percent_of_their_mean_size": 1.2}, "rev-vdW-DF2 against r²SCAN+rVV10": {"on_each_member's_sign": {"agree": 2, "disagree": 0}, "on_each_pair's_order": {"agree": 1, "disagree": 0}, "mean_difference": -0.25, "mean_absolute_difference_as_percent_of_the_mean_size": 10.8, "mean_absolute_difference_in_changes_between_members_as_percent_of_their_mean_size": 2.4}, "RPBE against r²SCAN+rVV10": {"on_each_member's_sign": {"agree": 2, "disagree": 0}, "on_each_pair's_order": {"agree": 1, "disagree": 0}, "mean_difference": -0.515, "mean_absolute_difference_as_percent_of_the_mean_size": 22.3, "mean_absolute_difference_in_changes_between_members_as_percent_of_their_mean_size": 22.6}}}]}